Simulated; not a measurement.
{"formula": "SiOF2", "space_group": "Pbcm", "property": "infrared spectrum", "method": {"name": "r²SCAN+rVV10, from the harmonic vibrations at Γ and the Born charges, with the response to a field in r²SCAN", "program": "dft", "known_error": "In our tests of r²SCAN on 200 measured infrared and Raman lines of 41 crystals, half of the frequencies were within 1.6% and nine in ten within 7%, soft ones worst, but no intensity was compared with a measurement."}, "notes": ["By symmetry, the optical modes are 7Ag + 8B1g + 5B2g + 4B3g, seen in Raman spectra alone; 4B1u + 7B2u + 6B3u, seen in infrared spectra alone; and 4Au, seen in neither.", "Only a few kinds of bond are examined in naming a mode's motion, so it may also stretch others.", "The lines are at their harmonic, transverse frequencies. Stability away from Γ wasn't calculated. Intensities are areas, averaged over directions and for a mole of the formula as it's written. A relative one has the largest as 100, and is null where symmetry forbids the line. Brackets give the direction of the field that is absorbed. Only the main shares of the kinetic energy are given.", "The remaining notes are on the crystal's structure and ground state.", "The gap of a halide in r²SCAN+rVV10 is typically 25 to 35% too narrow, by our tests."], "values": {"infrared_active_lines": 17, "strongest_line_cm-1": 1144, "its_intensity_km_per_mol": 714, "total_intensity_km_per_mol": 1835, "highest_polar_longitudinal_frequency_cm-1": 1290, "lines": [{"frequency_cm-1": 40, "symmetry": "B1g", "relative_intensity": null, "raman_active": true, "kinetic_energy": "F 60%, Si 22%, O 17%"}, {"frequency_cm-1": 50, "symmetry": "B2g", "relative_intensity": null, "raman_active": true, "kinetic_energy": "F 67%, O 28%"}, {"frequency_cm-1": 84, "symmetry": "B2u (∥ b)", "relative_intensity": 0, "raman_active": false, "kinetic_energy": "F 87%"}, {"frequency_cm-1": 84, "symmetry": "Ag", "relative_intensity": null, "raman_active": true, "kinetic_energy": "F 93%"}, {"frequency_cm-1": 88, "symmetry": "B1u (∥ c)", "relative_intensity": 0, "raman_active": false, "kinetic_energy": "O 59%, F 40%"}, {"frequency_cm-1": 93, "symmetry": "Au", "relative_intensity": null, "raman_active": false, "kinetic_energy": "F 78%, O 20%"}, {"frequency_cm-1": 93, "symmetry": "B2g", "relative_intensity": null, "raman_active": true, "kinetic_energy": "O 58%, Si 36%"}, {"frequency_cm-1": 107, "symmetry": "Ag", "relative_intensity": null, "raman_active": true, "kinetic_energy": "F 37%, Si 35%, O 28%"}, {"frequency_cm-1": 110, "symmetry": "B1g", "relative_intensity": null, "raman_active": true, "kinetic_energy": "F 64%, Si 29%"}, {"frequency_cm-1": 151, "symmetry": "B3u (∥ a)", "relative_intensity": 0, "raman_active": false, "kinetic_energy": "F 79%, O 16%"}, {"frequency_cm-1": 167, "symmetry": "B3g", "relative_intensity": null, "raman_active": true, "kinetic_energy": "F 65%, O 32%"}, {"frequency_cm-1": 202, "symmetry": "B1u (∥ c)", "relative_intensity": 0, "raman_active": false, "kinetic_energy": "F 85%"}, {"frequency_cm-1": 243, "symmetry": "Au", "relative_intensity": null, "raman_active": false, "kinetic_energy": "F 98%"}, {"frequency_cm-1": 248, "symmetry": "B3g", "relative_intensity": null, "raman_active": true, "kinetic_energy": "F 95%"}, {"frequency_cm-1": 252, "symmetry": "Ag", "relative_intensity": null, "raman_active": true, "kinetic_energy": "F 91%"}, {"frequency_cm-1": 255, "symmetry": "B2u (∥ b)", "relative_intensity": 1, "raman_active": false, "kinetic_energy": "F 69%, Si 18%"}, {"frequency_cm-1": 255, "symmetry": "B2g", "relative_intensity": null, "raman_active": true, "kinetic_energy": "F 91%"}, {"frequency_cm-1": 273, "symmetry": "B3u (∥ a)", "relative_intensity": 2, "raman_active": false, "kinetic_energy": "F 85%"}, {"frequency_cm-1": 290, "symmetry": "B1g", "relative_intensity": null, "raman_active": true, "kinetic_energy": "F 70%, Si 17%"}, {"frequency_cm-1": 326, "symmetry": "B2u (∥ b)", "relative_intensity": 0, "raman_active": false, "kinetic_energy": "F 60%, Si 28%"}, {"frequency_cm-1": 340, "symmetry": "B1g", "relative_intensity": null, "raman_active": true, "kinetic_energy": "F 62%, Si 25%"}, {"frequency_cm-1": 377, "symmetry": "B1u (∥ c)", "relative_intensity": 26, "raman_active": false, "kinetic_energy": "Si 37%, O 34%, F 29%"}, {"frequency_cm-1": 379, "symmetry": "Au", "relative_intensity": null, "raman_active": false, "kinetic_energy": "O 73%, F 23%"}, {"frequency_cm-1": 390, "symmetry": "B2g", "relative_intensity": null, "raman_active": true, "kinetic_energy": "F 35%, Si 34%, O 31%"}, {"frequency_cm-1": 397, "symmetry": "Ag", "relative_intensity": null, "raman_active": true, "kinetic_energy": "F 46%, Si 35%, O 20%"}, {"frequency_cm-1": 403, "symmetry": "B3g", "relative_intensity": null, "raman_active": true, "kinetic_energy": "O 59%, F 39%"}, {"frequency_cm-1": 412, "symmetry": "B2u (∥ b)", "relative_intensity": 14, "raman_active": false, "kinetic_energy": "O 63%, Si 21%, F 16%"}, {"frequency_cm-1": 415, "symmetry": "B3u (∥ a)", "relative_intensity": 2, "raman_active": false, "kinetic_energy": "F 54%, Si 25%, O 21%"}, {"frequency_cm-1": 426, "symmetry": "B1g", "relative_intensity": null, "raman_active": true, "kinetic_energy": "O 60%, F 24%, Si 17%"}, {"frequency_cm-1": 554, "symmetry": "B3u (∥ a)", "relative_intensity": 9, "raman_active": false, "kinetic_energy": "O 42%, F 35%, Si 23%"}, {"frequency_cm-1": 571, "symmetry": "Ag", "relative_intensity": null, "raman_active": true, "kinetic_energy": "O 43%, F 40%, Si 17%"}, {"frequency_cm-1": 820, "symmetry": "Au", "relative_intensity": null, "raman_active": false, "kinetic_energy": "Si 92%", "motion": "stretches Si–O"}, {"frequency_cm-1": 833, "symmetry": "B3g", "relative_intensity": null, "raman_active": true, "kinetic_energy": "Si 92%", "motion": "stretches Si–O"}, {"frequency_cm-1": 840, "symmetry": "B2u (∥ b)", "relative_intensity": 14, "raman_active": false, "kinetic_energy": "F 70%, Si 24%", "motion": "stretches Si–F"}, {"frequency_cm-1": 848, "symmetry": "B1g", "relative_intensity": null, "raman_active": true, "kinetic_energy": "F 68%, Si 26%", "motion": "stretches Si–F"}, {"frequency_cm-1": 922, "symmetry": "B3u (∥ a)", "relative_intensity": 38, "raman_active": false, "kinetic_energy": "F 52%, Si 47%", "motion": "stretches Si–F"}, {"frequency_cm-1": 936, "symmetry": "Ag", "relative_intensity": null, "raman_active": true, "kinetic_energy": "Si 51%, F 47%", "motion": "stretches Si–F"}, {"frequency_cm-1": 946, "symmetry": "B1g", "relative_intensity": null, "raman_active": true, "kinetic_energy": "F 53%, Si 47%", "motion": "stretches Si–F"}, {"frequency_cm-1": 952, "symmetry": "B2u (∥ b)", "relative_intensity": 11, "raman_active": false, "kinetic_energy": "F 51%, Si 48%", "motion": "stretches Si–F"}, {"frequency_cm-1": 982, "symmetry": "B3u (∥ a)", "relative_intensity": 6, "raman_active": false, "kinetic_energy": "Si 51%, F 49%", "motion": "stretches Si–F"}, {"frequency_cm-1": 996, "symmetry": "Ag", "relative_intensity": null, "raman_active": true, "kinetic_energy": "Si 53%, F 46%", "motion": "stretches Si–F"}, {"frequency_cm-1": 1144, "symmetry": "B1u (∥ c)", "relative_intensity": 100, "raman_active": false, "kinetic_energy": "O 75%, Si 25%", "motion": "stretches Si–O"}, {"frequency_cm-1": 1144, "symmetry": "B2g", "relative_intensity": null, "raman_active": true, "kinetic_energy": "O 75%, Si 25%", "motion": "stretches Si–O"}, {"frequency_cm-1": 1199, "symmetry": "B1g", "relative_intensity": null, "raman_active": true, "kinetic_energy": "O 84%, Si 16%", "motion": "stretches Si–O"}, {"frequency_cm-1": 1201, "symmetry": "B2u (∥ b)", "relative_intensity": 32, "raman_active": false, "kinetic_energy": "O 85%, Si 15%", "motion": "stretches Si–O"}]}, "structure": {"cell": {"a": 7.021, "b": 5.553, "c": 5.321}, "sites": [["Si", "4d", 0.2318, 0.1085, 0.25], ["O", "4c", 0.2895, 0.25, 0], ["F", "4d", 0.0097, 0.0616, 0.25], ["F", "4d", 0.3325, 0.8566, 0.25]], "relaxed_in": "r²SCAN+rVV10", "starting_structure": "a calculated one from the Open Quantum Materials Database"}, "ground_state": {"method": "r²SCAN+rVV10", "program": "dft", "energy_above_hull_meV_per_atom": 11, "magnetic_order": "none"}, "notes_on_the_results": {"notes": ["The Born charges, as means over directions and each element's atoms, are 3.16 for Si, −1.53 for O and −0.82 for F. A line's dipole needn't follow from the mean Born charges, since their principal values run from −2.68 to −0.96 for O and from −1.16 to −0.59 for F.", "The remaining notes are on the crystal's structure and ground state.", "The crystal lies 11 meV per atom above another structure of this formula, one from our own calculations in space group P2_12_12_1."]}, "run_times": {"this_property": ["r²SCAN+rVV10 finite-difference Γ-point phonons with their ground state (16 atoms, 48 k-points): 34 s on 16 vCPUs (Intel Xeon).", "r²SCAN DFPT permittivity and Born charges with their ground state (16 atoms, 48 k-points, further k-points of its own for the field's response): 15 s on 16 vCPUs (Intel Xeon).", "Together these used 13 vCPU-minutes."]}}